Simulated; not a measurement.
{"formula": "BaLa2H8", "space_group": "Immm", "property": "orbital make-up of the electronic states", "method": {"name": "r²SCAN, with Löwdin's projections of the states", "program": "our DFT code", "known_error": "In our tests on 61 crystals, our DFT code and VASP agreed within 0.05 eV on a centre and 1 point on a share nine times in ten, but another choice of orbitals often changes a share by 10 to 60% of itself, and typically moves a centre by 0.1 eV, or by 0.3 for an early metal's d and 0.7 for a metal's p."}, "notes": ["Our DFT code projects the states on free atoms' orbitals, made orthogonal by Löwdin's method, and our own script averages over energy, so counts and shares are approximate.", "A shell's centre is the mean energy of the middle 80% of its filled states, over all its element's atoms, and its marks are the means around their 10% and 90% points. Its count includes its share of the bonds, so a formally empty shell has one too.", "Energies are from the valence-band top, and states are counted down to −12 eV, or −17 for Ba 5p and La 5d. A shell may have gaps between its marks, so its centre is a mean and needn't be a level. Weight in a distant band can pull a mark far out, and the centre too.", "The shares of the highest filled and the lowest empty state are means over any states that are degenerate with them. Those within 0.3 eV can differ, since a flatter band nearby can outweigh that state.", "The rest of the states lies in shells that aren't named, such as most elements' outer s, or in no orbital, as between the atoms. Most metals' empty p shells aren't projected on, so their neighbours' counts and shares take in part of that weight.", "The empty d shell of Ba is projected on for the shares, and not for the counts.", "The d shells of Ba and La are wide enough to take in part of the neighbours' states, so their weight in the filled states can be too high.", "The f shell of La is empty in the free atom, so its count is mixed in from other states, and its weight in the filled states depends much on the projection.", "r²SCAN puts the empty f levels of La too low, so their share of the lowest empty states can be too high.", "These states are calculated without spin–orbit coupling, which would split Ba 5p.", "The remaining notes are on the crystal's structure and ground state.", "The gap in r²SCAN is typically 20 to 30% too narrow, by our tests."], "values": {"filled_shells": {"Ba 5p": {"electrons_per_atom": 6.0, "centre_eV": -12.0, "lower_mark_eV": -12.2, "upper_mark_eV": -10.6}, "La 5d": {"electrons_per_atom": 1.9, "centre_eV": -2.51, "lower_mark_eV": -4.1, "upper_mark_eV": -1.2}, "La 4f": {"electrons_per_atom": 0.2, "centre_eV": -1.51, "lower_mark_eV": -2.7, "upper_mark_eV": -0.6}, "H 1s": {"electrons_per_atom": 1.3, "centre_eV": -2.3, "lower_mark_eV": -3.7, "upper_mark_eV": -1.0}}, "shares_within_0.3_eV_of_the_valence_band_top_percent": {"H 1s": 73, "La 5d": 10, "La 4f": 9, "Ba 5d": 5, "the rest": 2}, "shares_within_0.3_eV_of_the_conduction_band_bottom_percent": {"La 5d": 53, "Ba 5d": 24, "La 4f": 14, "H 1s": 4, "the rest": 5}, "shares_of_the_highest_filled_state_percent": {"H 1s": 79, "La 4f": 10, "La 5d": 8, "the rest": 2}, "shares_of_the_lowest_empty_state_percent": {"Ba 5d": 39, "La 5d": 36, "La 4f": 16, "H 1s": 4, "the rest": 5}}, "structure": {"cell": {"a": 4.014, "b": 5.908, "c": 12.131}, "sites": [["Ba", "2a", 0, 0, 0], ["La", "4i", 0, 0, 0.3192], ["H", "4h", 0, 0.1957, 0.5], ["H", "4j", 0.5, 0, 0.1769], ["H", "8l", 0, 0.2806, 0.1647]], "relaxed_in": "r²SCAN", "starting_structure": "a calculated one from the Alexandria database"}, "ground_state": {"method": "r²SCAN", "program": "our DFT code", "energy_above_hull_meV_per_atom": 7, "magnetic_order": "none"}, "notes_on_the_results": {"notes": ["The highest energy at which Ba 5p holds most of the states is −11.62 eV, and the next band begins 6.10 eV above that."]}, "run_times": {"this_property": ["Our DFT code, r²SCAN single point with density of states, 2 runs (11 atoms, 7×7×7 k-mesh, 15×15×15 k-mesh for the density of states): 15 to 30 s each on 16 vCPUs.", "Of these, the runs added for the analysis of the shells (methods run: r²SCAN) used 8.0 vCPU-minutes.", "Of these, the runs added for the analysis of the band edges (methods run: r²SCAN) used 4.0 vCPU-minutes.", "A calculation may also rest on runs that weren't added for it."]}}